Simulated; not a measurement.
{"subject": "Segregation of P to the coincidence interface of W(001) with TiN(001)", "series": ["Guests at the coincidence interface of W(001) with TiN(001), in which the guest changes", "P at the interfaces of W (bcc), in which the other material or the faces that meet changes"], "method": "Plane-wave PAW r²SCAN, at a cutoff of 510 eV, with no spin–orbit coupling, zero-point energy or entropy. The periodic cell has 143 sites and one guest for every 0.80 nm² of the interface, 9.0 Å from its images. Its size is fixed, and its second interface, whose atoms are held, is 14.6 Å away across the W. The learned potential PET-MAD proposed forms at the interface from 78 starts. r²SCAN relaxed 8 of those forms, mostly the likeliest to be lowest. The perfect crystal, in a cell of 128 sites, was searched likewise. The starts had the guest both on sites and in holes, and an atom that it replaces goes to the perfect crystal. The interface has more symmetry than the whole cell, so some of the forms that were relaxed may be near copies. Only the lowest of any that match is listed. A guest beside a vacancy wasn't tried, and a large one may lie lower there. Nor was it tried on the sites of the TiN or inside that, where it may lie lower. Relaxations ran to 0.015 eV/Å, looser than the program's default, on 5 k-points with a Gaussian smearing of 0.25 eV. Each energy is a single point on 30 k-points, at a smearing of 0.15 eV, with a search for lower electronic states, extrapolated to no smearing. In those the program solves a few k-points and interpolates to the rest, which isn't its default, and the search's trials take a coarser mesh. The other cells' meshes are about as dense. The other methods are such single points on r²SCAN's lowest structures, scaled to their own volume of W: PBEsol (480 eV, lengths × 0.9952) and RPBE (480 eV, lengths × 1.0091). Neighbours are an element's atoms up to 1.25 times as far as its nearest. A segregation energy is a form's energy less that of the guest's lowest form in the perfect crystal, so a negative one means that the interface binds it. Whether the guest would dissolve or precipitate isn't tested.", "known_errors": "In our tests on 6 cases at interfaces, twice the area moved the lowest segregation energy by 0.04 eV on average (8% of the mean size, and at most 0.11 eV), and the change in the work of separation by 0.07 eV on average (8% of the mean size, and at most 0.18 eV). Harder searches on other potentials found a form over 0.05 eV lower, in the bulk or at the interface, in none of 20 random cases, and on the faces in 4 of 20. None of those tests had a compound wire or SiO2. ", "lab_check": "Too few measurements could be compared to pass or fail our segregation energies at interfaces. Against the only one, a loosely measured enthalpy at Al's interface with Al₂O₃, r²SCAN bound the guest too weakly, by 57% of the measured size.", "clean_interface": {"method": "r²SCAN", "surface_cells_of_wire_and_partner": [8, 9], "angle_between_their_shortest_lattice_vectors_deg": 45.0, "wire_strain_percent": 0, "partner_principal_strains_percent": [-0.2, -0.2], "wire_thickness_A": 14.6, "partner_thickness_A": 8.7, "wire_atoms_in_a_full_layer": 8, "wire_atoms_added_at_the_interface": -1, "wires_outer_layers": [{"atoms": 7, "spacing_from_the_partners_first_layer_A": 2.14}], "pairs_across_the_interface": {"W-N": {"shortest_A": 2.17, "within_2.8_A": {"pairs_per_nm2": 8.7, "mean_A": 2.23}}, "W-Ti": {"shortest_A": 2.57, "within_3.86_A": {"pairs_per_nm2": 39.8, "mean_A": 3.21}}}, "work_of_separation_J_m2": 2.54, "parted_face": "The faces keep the interface's own arrangement or number of atoms, so they aren't both perfect.", "work_of_adhesion_against_a_perfect_face_J_m2": 2.47, "work_of_parting_one_layer_within_the_wire_J_m2": 5.62, "found_by": "learned potentials' searches over translations and the number of the wire's atoms, with the lowest forms relaxed in r²SCAN. The orientation and termination were chosen, and the interface was kept sharp."}, "in_the_perfect_crystal": [{"form": "in place of W", "r²SCAN": {"site_without_the_guest": {"neighbours": "14 W at a mean 2.92 Å", "Voronoi_volume_A3": 15.9}, "guest_to_neighbours_A": {"W": [2.73, 2.73, 2.73, 2.74, 2.74, 2.74, 2.74, 2.74, 3.17, 3.17, 3.17, 3.17, 3.17, 3.17]}, "guest_Voronoi_volume_A3": 15.8, "largest_move_of_the_host_A": 0.01, "guest_Bader_charge_e": -0.94}}], "at_the_interface": [{"form": "in place of W, 1.5 Å from the plane", "r²SCAN": {"site_without_the_guest": {"neighbours": "1 N at a mean 2.17 Å, 7 W at a mean 2.87 Å and 3 Ti at a mean 2.94 Å", "Voronoi_volume_A3": 16.2}, "guest_off_that_site_A": 0.63, "guest_to_neighbours_A": {"W": [2.49, 2.49, 2.53, 2.53, 2.68, 3.03, 3.04], "Ti": [2.62], "N": [3.01, 3.34, 3.35, 3.74]}, "guest_Voronoi_volume_A3": 15.9, "largest_move_of_the_host_A": 0.25, "guest_Bader_charge_e": -1.13, "segregation_energy_eV": -3.31}}, {"form": "interstitial, 1.6 Å from the plane", "r²SCAN": {"nearest_site_of_the_clean_cell_A": 2.43, "guest_to_neighbours_A": {"W": [2.52, 2.52, 2.52, 2.52, 2.67, 2.92, 3.03, 3.03, 3.11], "Ti": [2.6], "N": [3.16, 3.3, 3.3, 3.44]}, "guest_Voronoi_volume_A3": 15.5, "largest_move_of_the_host_A": 0.1, "guest_Bader_charge_e": -1.13, "segregation_energy_eV": -3.25}}, {"form": "in place of W, 1.5 Å from the plane", "r²SCAN": {"site_without_the_guest": {"neighbours": "1 N at a mean 2.18 Å, 7 W at a mean 2.90 Å and 2 Ti at a mean 2.78 Å", "Voronoi_volume_A3": 16.4}, "guest_off_that_site_A": 0.61, "guest_to_neighbours_A": {"W": [2.48, 2.49, 2.53, 2.54, 2.69, 3.04], "Ti": [2.62], "N": [2.96, 3.31, 3.41]}, "guest_Voronoi_volume_A3": 16.0, "largest_move_of_the_host_A": 0.34, "guest_Bader_charge_e": -1.12, "segregation_energy_eV": -2.98}}, {"form": "in place of W, 1.1 Å from the plane (the tightest site)", "r²SCAN": {"site_without_the_guest": {"neighbours": "2 N at a mean 2.65 Å, 8 W at a mean 2.92 Å and 2 Ti at a mean 2.65 Å", "Voronoi_volume_A3": 15.7}, "guest_off_that_site_A": 0.38, "guest_to_neighbours_A": {"W": [2.53, 2.55, 2.57, 2.59, 2.77], "Ti": [2.66, 2.79], "N": [2.98, 3.03]}, "guest_Voronoi_volume_A3": 15.6, "largest_move_of_the_host_A": 0.22, "guest_Bader_charge_e": -1.1, "segregation_energy_eV": -2.92}}, {"form": "in place of W, 2.6 Å from the plane (the roomiest site)", "r²SCAN": {"site_without_the_guest": {"neighbours": "12 W at a mean 2.91 Å", "Voronoi_volume_A3": 17.5}, "guest_off_that_site_A": 0.56, "guest_to_neighbours_A": {"W": [2.35, 2.41, 2.44, 2.55, 2.71, 2.72, 2.77, 2.83, 2.88]}, "guest_Voronoi_volume_A3": 13.9, "largest_move_of_the_host_A": 0.99, "guest_Bader_charge_e": -1.11, "segregation_energy_eV": -1.35}}], "lowest_form": {"segregation_energy_eV": {"r²SCAN": -3.31, "RPBE": -2.95}, "agreement": "The methods agree on the sign. In r²SCAN and RPBE the interface binds the guest. They span 0.36 eV, or 11% of the largest."}, "cohesion": {"method": "The cell is parted between its two materials by 13 Å of vacuum, with a dipole correction, and relaxed. The change in the work of separation is the guest's energy on the faces less that in its lowest form at the interface (Rice and Wang's measure), so a positive one strengthens it and a negative one embrittles it. This is ideal brittle parting, with no plasticity, and it matters only as far as the guest gathers there. r²SCAN relaxed 5 of the potential's forms on the faces. The two materials stay joined at the cell's second interface.", "lab_check": "This sort missed its lab check, of the sign of a guest's effect on adhesion. With the guest in the lowest form that counted on either face, r²SCAN (in some cases r²SCAN+rVV10) had the right sign in 12 of 13 cases where it lowers a measured adhesion, and in 6 of 11 where it raises one (3 of 11 before we found values on oxides' faces unsound, and stopped counting them). With the guest kept on the wire's face those were 9 of 13 and 9 of 11. Most of the measurements are loose, and a bare face can be far more reactive than a real one.", "with_the_guest_on_the_face_of_the_wire": {"form": "added, 1.1 Å beyond the outermost plane of the face of W", "r²SCAN": {"guest_to_neighbours_A": {"W": [2.46, 2.48, 2.51, 2.51, 2.63]}, "largest_move_of_the_host_A": 0.22, "guest_Bader_charge_e": -1.09, "change_in_work_function_eV": -0.02, "segregation_energy_eV": -5.02}, "change_in_work_of_separation_eV_per_guest": {"r²SCAN": -1.71, "RPBE": -1.63}, "at_this_coverage": {"r²SCAN": {"J_m2": -0.34, "percent_of_the_clean_work": -13.4}}, "agreement": "The methods agree on the sign. In r²SCAN and RPBE it lowers the work of separation of the interface. They span 0.08 eV, or 5% of the largest."}, "with_the_guest_on_the_face_of_the_other_material": {"form": "added, 1.5 Å beyond the outermost plane of the face of TiN", "r²SCAN": {"guest_to_neighbours_A": {"N": [1.75]}, "largest_move_of_the_host_A": 0.18, "guest_Bader_charge_e": -0.14, "change_in_work_function_eV": 0.72, "segregation_energy_eV": -1.5}, "change_in_work_of_separation_eV_per_guest": {"r²SCAN": 1.82, "RPBE": 1.76}, "at_this_coverage": {"r²SCAN": {"J_m2": 0.36, "percent_of_the_clean_work": 14.3}}, "agreement": "The methods agree on the sign. In r²SCAN and RPBE it raises the work of this parting, which isn't the easiest. They span 0.06 eV, or 3% of the largest."}}, "structure": {"about": "The lowest form at the interface, relaxed in r²SCAN, in Å, from the guest outwards. The interface is normal to z.", "cell": [[6.338, 6.338, 0.0], [-6.338, 6.338, 0.0], [-0.325, -0.159, 23.253]], "atoms": "P 0.00 0.00 0.00; W 1.59 -1.55 -1.11; W 1.59 1.55 -1.11; W -1.65 -1.59 -1.07; W -1.65 1.60 -1.07; Ti -0.60 0.00 2.55; W -0.01 0.00 -2.68; N 1.48 0.00 2.62; W 0.00 -3.00 0.46; W 0.00 3.00 0.46; W -3.20 0.00 0.42; N -0.58 -2.16 2.49; N -0.58 2.16 2.49; Ti 1.48 -2.06 2.60; Ti 1.48 2.07 2.61; N -2.76 0.00 2.52; W 0.02 -3.16 -2.65; W 0.02 3.17 -2.65; W 3.20 0.00 -2.65; W -3.18 0.00 -2.68; Ti -2.68 -2.03 2.63; Ti -2.69 2.04 2.64; Ti 3.52 0.00 2.49; W 3.11 -2.96 0.45; W 3.11 2.97 0.45; N -0.65 0.00 4.66; W -1.56 -1.58 -4.24; W -1.56 1.59 -4.24; N 3.52 -2.16 2.46; N 3.52 2.17 2.47; W 1.62 -1.58 -4.26; W 1.62 1.59 -4.26; Ti 1.45 0.00 4.68; Ti -0.74 -4.30 2.58; Ti -0.74 4.30 2.58; W 1.57 -4.72 -1.03; W 1.57 4.73 -1.03; W 4.76 -1.56 -1.03; W 4.76 1.57 -1.03; Ti -0.64 -2.13 4.64; Ti -0.64 2.14 4.65; W 3.19 -3.15 -2.67; W 3.19 3.16 -2.67; N 1.47 -4.27 2.72; N 1.47 4.27 2.73; N 1.45 -2.10 4.68; N 1.45 2.11 4.68; Ti -2.76 0.00 4.70; Ti -4.85 0.00 2.70; W 0.05 0.00 -5.82; N 3.56 0.00 4.60; N -2.77 -2.11 4.72; N -2.77 2.12 4.72; Ti 3.55 -2.12 4.63; Ti 3.55 2.13 4.64; N 5.71 0.00 2.51; W 6.29 0.00 0.43; N -0.67 -4.22 4.71; N -0.67 4.23 4.71; Ti 1.44 -4.19 4.67; Ti 1.44 4.20 4.67; W 1.61 -4.75 -4.22; W -1.55 4.76 -4.24; W 1.61 4.75 -4.22; W 4.79 1.59 -4.24; W -3.12 0.00 -5.82; W 0.05 -3.16 -5.82; W 0.05 3.17 -5.82; W 3.23 0.00 -5.82; Ti -0.67 -0.01 6.78; N -4.89 0.00 4.77; W 6.36 0.00 -2.67; N 1.43 0.00 6.79; N -0.69 2.12 6.79; N -0.69 -2.11 6.80; Ti 1.43 2.18 6.84; Ti 1.43 -2.15 6.85; W -3.12 3.18 -5.82; Ti 5.67 0.00 4.68; W 3.22 3.17 -5.82; N -2.80 0.00 6.82; Ti 3.54 -0.01 6.78; Ti -2.82 2.15 6.85; Ti -2.83 -2.11 6.86; W -1.51 -1.58 -7.41; W -1.51 1.59 -7.41; W 1.66 1.58 -7.43; W 1.66 -1.58 -7.43; N 3.54 2.12 6.79; N 3.55 -2.11 6.80; Ti -0.66 -4.19 6.85; Ti -0.66 4.23 6.87; N 1.43 -4.24 6.86; N 1.43 4.25 6.87; Ti -4.91 -0.01 6.89; W 0.06 6.34 -5.82; N 5.65 0.00 6.80; W -4.68 1.60 -7.39; W 1.66 4.75 -7.38; W -1.52 4.76 -7.41; Ti 1.41 0.01 8.85; W 4.82 1.59 -7.41; W 0.10 0.01 -8.99; N -0.68 0.00 8.98; N 1.41 -2.07 8.76; N 1.41 2.07 8.80; Ti -0.75 2.06 8.89; Ti -0.77 -2.07 8.92; Ti -2.74 0.07 8.88; W -3.07 0.01 -8.96; W 0.08 3.16 -8.97; W 0.09 -3.15 -8.98; W 3.25 0.00 -8.99; N 3.49 0.00 8.96; N -2.84 2.19 8.99; N -2.85 -2.18 9.00; Ti 3.56 2.06 8.89; Ti 3.59 -2.06 8.94; N -0.68 -4.15 8.99; N -0.67 4.17 9.02; W -3.07 3.18 -8.98; W 3.27 3.16 -8.97; Ti 1.41 4.26 9.02; Ti 1.41 -4.29 9.02; Ti 5.55 0.08 8.86; N -4.93 -0.03 9.25; W -1.46 -1.57 -10.60; W -1.46 1.58 -10.61; W 1.70 1.59 -10.64; W 1.70 -1.59 -10.64; W 0.08 6.35 -8.96; W -0.24 -0.14 11.12; W 3.03 -0.14 11.11; W 1.70 4.73 -10.46; W -0.15 3.20 11.16; W -0.22 -3.46 11.12; W 1.69 -4.72 -10.53; W -1.49 4.76 -10.60; W 4.85 1.58 -10.62; W -3.60 -0.20 11.25; W -3.33 2.88 11.12; W -3.39 -3.13 11.15; W -6.30 -0.22 11.24"}, "notes_on_the_results": {"doubts": ["In PBEsol, at the interface, there's no value. Another form or spin state lies over 0.05 eV below r²SCAN's lowest there, in that method."]}, "run_times": ["relaxations with the learned potential PET-MAD, which propose the guest's sites, 3 runs (128 to 143 atoms): 69 to 372 s each on 16 vCPUs (AMD EPYC).", "r²SCAN relaxation, 15 runs (128 to 144 atoms): 126 to 779 s each on 8 vCPUs (AMD EPYC, AMD EPYC 9755, Intel Xeon).", "r²SCAN single point, with a search for lower electronic states, in the DFT code, 10 runs (128 to 144 atoms): 486 to 2,193 s each on 16 vCPUs (AMD EPYC, AMD EPYC 9755, Intel Xeon).", "PBEsol stresses of the perfect crystal, for its lattice, in the DFT code (1 atoms): 4 s on 16 vCPUs (AMD EPYC).", "PBEsol single point, with a search for lower electronic states, in the DFT code, 6 runs (128 to 144 atoms): 18 to 63 s each on one H100.", "PBEsol single point, with a search for lower electronic states, in the DFT code, 2 runs (128 to 143 atoms): 142 to 445 s each on 16 vCPUs (Intel Xeon).", "RPBE stresses of the perfect crystal, for its lattice, in the DFT code (1 atoms): 5 s on 16 vCPUs (AMD EPYC).", "RPBE single point, with a search for lower electronic states, in the DFT code, 7 runs (128 to 144 atoms): 15 to 48 s each on one H100.", "RPBE single point, with a search for lower electronic states, in the DFT code (143 atoms): 405 s on 16 vCPUs (AMD EPYC).", "r²SCAN relaxation, 3 runs (143 atoms): 21 to 30 s each on one H100.", "r²SCAN relaxation, 5 runs (143 to 144 atoms): 398 to 658 s each on 16 vCPUs (AMD EPYC, Intel Xeon).", "r²SCAN single point, with a search for lower electronic states, in the DFT code, 4 runs (143 to 144 atoms): 69 to 82 s each on one H100."]}